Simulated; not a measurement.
{"formula": "CaPbO3", "space_group": "Pnma", "property": "surface energy and band edges", "of": {"face": "(1 0 0)", "termination": "2 O, with CaO at 0.80 Å beneath it as cut"}, "method": {"name": "r²SCAN on a slab, with HSE06 for the band edges that are marked so", "program": "dft", "known_error": "In our tests on ten faces, ionisation energies were on average 0.4 eV off in HSE06 and 0.8 in r²SCAN, and up to 1.1 and 1.7 too low (MgO), and seven faces' affinities 0.3 and 0.4 eV off on average, and up to 0.9 and 1.2; the surface energy is untested."}, "notes": ["The band edges are the crystal's own, and leave out the face's states in the gap.", "The cut breaks 13.0 Ca–O (2.39 to 2.66 Å) and 8.6 Pb–O (2.17 Å) bonds per nm², for the two new faces together.", "The slab is bare and stoichiometric. A learned potential (PET-OMat) chose its cut and starting positions, from which r²SCAN relaxed it, with its middle held. A reconstruction may have been missed.", "The remaining notes are on the crystal's structure and ground state.", "A real form can lie above another if it is made at high pressure or temperature. DFT can also misrank two forms, as r²SCAN puts rutile above anatase, and hcp Co above bcc.", "The gap in r²SCAN is typically 20 to 30% too narrow, by our tests."], "structure": {"cell": {"a": 5.91, "b": 8.172, "c": 5.664}, "sites": [["Ca", "4c", 0.0607, 0.25, 0.4819], ["Pb", "4a", 0, 0, 0], ["O", "4c", 0.4406, 0.25, 0.6267], ["O", "8d", 0.1953, 0.5666, 0.6904]], "relaxed_in": "r²SCAN", "starting_structure": "a calculated one from the Materials Project", "slab": {"atoms": 60, "thickness_A": 17.7, "surface_cell": {"a": 5.66, "b": 8.17, "gamma": 90.0}}}, "values": {"surface_energy_J_per_m2": 1.13, "ionisation_energy_eV": 6.79, "electron_affinity_eV": 5.57, "ionisation_energy_hse06_eV": 7.27, "electron_affinity_hse06_eV": 5.55, "gap_at_face_eV": 0.88, "filled_surface_states_above_valence_top_eV": 0.34, "tensile_surface_stress_averaged_over_directions_N_per_m": 0.2, "outer_atoms_move_out_from_slab_middle_A": {"O": -0.26}}, "ground_state": {"method": "r²SCAN", "program": "dft", "energy_above_hull_meV_per_atom": 17, "magnetic_order": "none"}, "notes_on_the_results": {"notes": ["The values leave out spin–orbit coupling, which takes the crystal's gap from 1.22 to 1.21 eV, and can move both band edges.", "The remaining notes are on the crystal's structure and ground state.", "The crystal lies 17 meV per atom above another structure of this formula, one from OQMD in space group R-3."]}, "run_times": {"this_property": ["The learned potential PET-OMat, first guess at the structure, which DFT may not use (20 atoms): 14 s on 4 vCPUs (AMD EPYC).", "The learned potential PET-OMat, screening and relaxations of candidate slabs, 4 runs (at most 128 atoms): from 2.2 min (1 face) to 12 min (14 faces) on 16 vCPUs (AMD EPYC), summing to 21 min.", "r²SCAN single point, 5 runs (cell with vacuum): from 13 s (40 atoms, 20 k-points) to 35 s (60 atoms, 20 k-points) on 16 vCPUs (AMD EPYC), summing to 2.1 min.", "r²SCAN single point, 9 runs: from 8 s (20 atoms, 60 k-points) to 58 s (40 atoms, 12 k-points, cell with vacuum) on 4 vCPUs, summing to 4.5 min.", "r²SCAN relaxation in a fixed cell, 4 runs (cell with vacuum): from 14 s (40 atoms, 9 k-points, 6 steps) to 51 s (60 atoms, 16 k-points, 5 steps) on 16 vCPUs (AMD EPYC), summing to 2.0 min.", "r²SCAN relaxation in a fixed cell, 2 runs (40 atoms, 6 k-points, cell with vacuum): 40 s (6 steps) and 59 s (5 steps) on 4 vCPUs.", "r²SCAN single point with band energies, 3 runs (60 atoms, cell with vacuum): from 48 s (12 k-points, bands at 22 k-points) to 82 s (20 k-points, bands at 22 k-points) on 16 vCPUs (AMD EPYC), summing to 3.3 min.", "r²SCAN single point with band energies, 2 runs (20 atoms, bands at 1 k-point): 11 s (36 k-points) and 18 s (64 k-points) on 4 vCPUs (Intel Xeon).", "HSE06 single point with band energies (20 atoms, 64 k-points, bands at 1 k-point): 30 s on 16 vCPUs (AMD EPYC).", "HSE06 single point, 3 runs (40 atoms, cell with vacuum): from 53 s (9 k-points) to 67 s (6 k-points) on 16 vCPUs, summing to 3.0 min.", "Together these used 9.0 vCPU-hours.", "These runs were for 3 cuts of its faces together."]}}